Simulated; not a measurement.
{"formula": "NbVO4", "space_group": "I4_1md", "property": "band gap", "method": {"name": "HSE06, without phonons or spin–orbit coupling", "program": "dft", "known_error": "In our tests on seven magnetic oxides of Ti or V, HSE06's gap was 0.9 to 2.2 eV wider than the measured one."}, "notes": ["The least direct gap is taken within one spin.", "HSE06's band edges were sought on its k-mesh, at points where the ground state's bands lie at or near their edges, and where its own levels pointed to a narrower gap. So a place that symmetry doesn't fix is usually taken from those bands, and is only rough.", "HSE06 can hold up moments and open a false gap in a compound that is really a metal, as many with one d electron or a mixed valence are.", "Coordinates of k are in the reciprocal axes of the conventional cell.", "The remaining notes are on the crystal's structure and ground state.", "r²SCAN+U can choose the wrong magnetic order, or give one to a crystal that really has none."], "caution": "The crystal's structure or ground state is in some doubt; see the notes after the results.", "values": {"band_gap_eV": 2.39, "gap_type": "indirect", "valence_top_at": "near k = (0.58, 0, 0)", "conduction_bottom_at": "near k = (0.39, 0.01, 0)", "least_direct_gap_eV": 2.44, "least_direct_gap_at": "near k = (0.46, 0, 0.04)", "sizes_of_the_largest_moments_within_atomic_spheres_μB": {"V": 1.53}}, "structure": {"cell": {"a": 6.623, "c": 6.069}, "sites": [["Nb", "4a", 0, 0, 0], ["V", "4a", 0, 0, 0.4876], ["O", "8b", 0, 0.2984, 0.4789], ["O", "8b", 0, 0.3019, 0.99]], "relaxed_in": "r²SCAN+U (U = 1 eV on V)", "starting_structure": "a guess, made by putting other elements into another crystal's structure, and relaxing or resizing it with learned potentials"}, "ground_state": {"method": "r²SCAN+U", "program": "dft", "energy_above_hull_meV_per_atom": 5, "band_gap_eV": 1.11, "magnetic_order": "ferromagnetic"}, "notes_on_the_results": {"notes": ["At their nearest, the two edges' k-points lie 0.18 Å⁻¹ apart.", "Both edges belong to the majority spin.", "The remaining notes are on the crystal's structure and ground state.", "The crystal lies 5 meV per atom above another structure of this formula, one from OQMD in space group C2/m."]}, "run_times": {"this_property": ["HSE06 single point with band energies (12 atoms, 4×4×4 k-mesh, bands at 8 k-points, spin-polarised): 3.2 min on 16 vCPUs (AMD EPYC)."]}}